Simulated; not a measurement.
{"material": "amorphous Si₆₉B₃₁ oxynitride with 34% N", "nominal_atomic_percent": {"B": 12.03, "N": 20.81, "O": 40.39, "Si": 26.78}, "how_its_cells_were_made": "The learned potential PET-MAD-S 1.6 cooled 6 melts of about 100 atoms (starting temperature 4200 to 4500 K) at 110 to 120 K/ps, with its pressure corrected to DFT's, to 45% of their starting temperature, and then to 300 K in a few ps. VASP, in r²SCAN+rVV10 without spin, then relaxed each glass's atoms and volume at 0 K. Springs kept the hot anions from pairing. So fast a quench leaves more disorder than a real glass has, and the composition may really crystallise or unmix.", "caution": "Some of these results are doubtful; see the notes after them.", "cells": 6, "density": {"method": "The volume that VASP's r²SCAN+rVV10 gave after the learned potential's quench.", "known_error": "It was 4% from the measured density (root mean square) in 45 oxide glasses and dense films.", "caution": "Some of these results are doubtful; see the notes after them.", "g_per_cm3": 2.28, "notes_on_the_results": {"caution": ["In cell 3, 9.6% of the volume lies over 2.2 Å from any atom, where another cell of this glass has 2%. Such holes can put the density, the conductivity and the dielectric constants far under a dense film's."]}}, "thermal_conductivity": {"method": "Calculated by the harmonic theory of Allen and Feldman, in r²SCAN+rVV10 without spin, by our plane-wave PAW DFT code. That relaxed each cell's atoms again at its volume, to 0.003 eV/Å, and found its force constants by perturbation theory, at 500 eV and Γ. They were interpolated to 4×4×4 wavevectors, with the long-ranged forces of the Born charges. A mode's diffusivity sums its couplings to the others by the heat flux, and we gave that sum's delta function a Gaussian's standard deviation of 1.7 to 1.8 meV, which is four spacings of the lower half of the modes. The modes have Bose–Einstein statistics, and the structure is frozen at every temperature. Anharmonicity, the long free paths of sound waves, any electrons' heat and a film's interfaces are left out.", "known_error": "It usually reads low, and it failed its check on films. For about 55 bulk oxide glasses at room temperature, it gave a median 0.8 of the measured value, and 0.65 to 1.1 for eight in ten. About a quarter of those were measured as diffusivities, which we multiplied by our own heat capacities. For 19 oxide and nitride films the median was 0.8 too, but that range was 0.5 to 1.6, and it predicted the changes between one laboratory's films no better than assuming none. In–Zn and In–Ga–Zn oxides read 0.45 to 0.75, and no oxide of Hf or Zr could be checked. Other temperatures are nearly unchecked, and the cold values can be much lower still, as Si₃N₄'s was at 100 K.", "numerical_tests": "In tests on three to fourteen oxide cells each, other k-points, a higher cutoff or HSE06 moved the value at 300 K by under 2%. Twice the atoms moved Al₂O₃'s by 2%, and SiO₂'s by −1 ± 8%. VASP's force constants, with our own sum, agreed within 3% in two cells.", "at_300_k_w_per_m_k": 0.875, "its_standard_error_over_the_cells": 0.04, "by_cell_at_300_k_w_per_m_k": {"1": 0.842, "2": 0.933, "3": 0.67, "4": 0.892, "5": 0.969, "6": 0.94}, "thermal_diffusivity_at_300_k_mm2_per_s": 0.507, "by_temperature_w_per_m_k": {"100 K": 0.38, "150 K": 0.559, "200 K": 0.694, "250 K": 0.796, "300 K": 0.875, "400 K": 0.985, "500 K": 1.06, "600 K": 1.1}}, "minimum_thermal_conductivity": {"method": "Cahill and Pohl's formula, for comparison, with the speeds of sound from Voigt's averages of VASP's r²SCAN+rVV10 elastic constants. For those a learned potential proposed how the ions follow a strain.", "known_error": "For about 75 oxides and nitrides, the value at 300 K was a median 1.0 times the measured one, and 0.7 to 1.6 for eight in ten. Such cells' Young's moduli average about a fifth under the measured ones, so the speeds are probably a tenth low.", "longitudinal_and_transverse_speeds_km_per_s": [6.89, 3.9], "at_300_k_w_per_m_k": 1.2, "at_high_temperature_w_per_m_k": 1.5}, "thermodynamics": {"method": "Our harmonic sums over the same r²SCAN+rVV10 modes of our DFT code, at constant volume.", "known_error": "They weren't checked against measurements. They leave out anharmonicity, expansion, the glass transition and the configurational entropy.", "heat_capacity_j_per_g_k": {"100 K": 0.239, "150 K": 0.393, "200 K": 0.531, "250 K": 0.651, "300 K": 0.755, "400 K": 0.917, "500 K": 1.03, "600 K": 1.11}, "vibrational_entropy_at_300_k_j_per_k_and_mole_of_atoms": 12.1, "zero_point_energy_mev_per_atom": 115.0}, "vibrations": {"method": "Our sums over the same harmonic r²SCAN+rVV10 modes and Allen–Feldman diffusivities of our DFT code, with the cells pooled. A participation ratio is 1 where all atoms share a mode's energy equally.", "known_error": "They weren't checked against measurements. In four cells of various glasses, VASP's wavenumbers agreed within about 5 cm⁻¹ (root mean square). So small a cell describes the lowest band poorly, and overstates a localised mode's participation ratio.", "columns": ["per cent of the modes", "their mean diffusivity in mm²/s", "per cent of the conductivity at 300 K", "their mean participation ratio at Γ", "per cent of the infrared intensity at Γ, by the Born charges of every cell"], "by_wavenumber_per_cm": {"0 to 100": [4.1, 0.94, 13.7, 0.38, 0.0], "100 to 200": [9.8, 0.704, 23.5, 0.43, 0.2], "200 to 300": [10.8, 0.602, 20.7, 0.45, 0.7], "300 to 400": [11.5, 0.517, 16.9, 0.46, 2.6], "400 to 500": [10.8, 0.384, 10.3, 0.41, 5.5], "500 to 600": [6.8, 0.314, 4.4, 0.36, 2.8], "600 to 700": [7.2, 0.324, 3.9, 0.31, 3.3], "700 to 800": [7.4, 0.292, 2.9, 0.33, 6.3], "800 to 900": [6.5, 0.198, 1.4, 0.25, 10.4], "900 to 1000": [5.8, 0.147, 0.7, 0.15, 15.3], "1000 to 1100": [6.6, 0.204, 0.8, 0.18, 18.2], "1100 to 1200": [4.8, 0.22, 0.5, 0.16, 10.7], "1200 to 1300": [3.2, 0.172, 0.2, 0.09, 5.9], "1300 to 1400": [2.4, 0.212, 0.1, 0.08, 8.4], "1400 to 1500": [1.3, 0.166, 0.0, 0.07, 3.7], "1500 to 1600": [0.3, 0.044, 0.0, 0.03, 1.2], "1600 to 1700": [0.1, 0.002, 0.0, 0.03, 0.0], "1800 to 1900": [0.1, 0.014, 0.0, 0.03, 0.3], "1900 to 2000": [0.3, 0.05, 0.0, 0.02, 2.4], "2000 to 2100": [0.3, 0.074, 0.0, 0.02, 2.1]}}, "dielectric_response": {"method": "Perturbation theory in r²SCAN+rVV10 by our DFT code, on a shifted 2×2×2 mesh, with the ions' part from the harmonic modes at Γ. One soft mode can dominate that part in a cell, so these are medians over every cell.", "known_error": "These weren't themselves checked against measurements. In 356 oxide cells both constants were a median 2% above those of a method in VASP, whose static constant erred by about 25% against measured oxides. That one was 1.6 to 1.8 times too high for five of nine films with much La or Zr, and only 0.4 to 0.6 of the four highest measured constants, those of Nb₂O₅, SrTa₂O₆, LaLuO₃ and a bismuth borate.", "electronic_dielectric_constant": 2.61, "static_dielectric_constant": 4.71, "mean_born_charges_e": {"B": 2.04, "N": -2.0, "O": -1.71, "Si": 3.22}}, "notes_on_the_results": {"caution": ["In these cells, as last relaxed in r²SCAN+rVV10 by our DFT code, boron has only two neighbours within 2 Å at 13 of 72 sites. The learned potential's fast quench often leaves such atoms, which a real glass needn't have. In r²SCAN+rVV10, cells with them typically have a harmonic mode at 1,800 to 2,100 cm⁻¹, which cells without them lack."]}, "run_times": ["r²SCAN+rVV10 relaxation, perturbation theory with a field and Allen–Feldman sums in our DFT code, 6 runs (98 to 103 atoms): 317 to 447 s each on 16 vCPUs (AMD EPYC)."]}